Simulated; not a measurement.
{"formula": "Sc3MoN4", "space_group": "P2/c", "property": "effective masses", "method": {"name": "r²SCAN without spin–orbit coupling or phonons, as the bare bands' conductivity masses, averaged over each edge's carriers at 300 K", "program": "The DFT code and BoltzTraP2 26.3.1", "known_error": "We have no test on magnets, whose masses depend strongly on the functional."}, "notes": ["A carrier's mass is the harmonic mean over directions.", "The distance to the next band is the least at one k-point, among the states within 0.1 eV of the edge.", "The moments are held in their order, which a real crystal may have lost at 300 K. Another order, even of nearly the same energy, can halve or double a heavy mass.", "The remaining notes are on the crystal's structure and ground state.", "r²SCAN can choose the wrong magnetic order, or give one to a crystal that really has none."], "caution": "Some of these results are doubtful; see the notes after them.", "structure": {"cell": {"a": 5.455, "b": 6.279, "c": 5.397, "beta": 109.3}, "sites": [["Sc", "2e", 0, 0.1258, 0.25], ["Sc", "2e", 0, 0.6276, 0.25], ["Sc", "2f", 0.5, 0.3769, 0.25], ["Mo", "2f", 0.5, 0.8882, 0.25], ["N", "4g", 0.2493, 0.127, 0.0008], ["N", "4g", 0.2531, 0.3716, 0.4998]], "relaxed_in": "r²SCAN", "starting_structure": "a calculated one from the Alexandria database"}, "values": {"electron_mass_mₑ": 0.57, "electron_masses_by_direction_mₑ": {"at 22° from the normal to the ab plane": 0.34, "along b": 0.52, "at 22° from a": 2.4}, "electron_density_of_states_mass_mₑ": 1.4, "effective_density_of_conduction_states_at_300_K_per_cm3": 4.2e+19, "distance_to_the_next_conduction_band_of_its_spin_eV": 0.26, "hole_mass_mₑ": 1.0, "hole_masses_by_direction_mₑ": {"at 9° from c": 0.66, "at 9° from the normal to the bc plane": 1.3, "along b": 1.8}, "hole_density_of_states_mass_mₑ": 1.2, "effective_density_of_valence_states_at_300_K_per_cm3": 3.3e+19, "distance_to_the_next_valence_band_of_its_spin_eV": 0.13}, "ground_state": {"method": "r²SCAN", "program": "dft", "energy_above_hull_meV_per_atom": 0, "magnetic_order": "antiferromagnetic"}, "notes_on_the_results": {"notes": ["The gap of these bands, 0.48 eV, is well under HSE06's, 1.28, but HSE06 can overstate the gaps of such compounds, so either may be the nearer.", "The real crystal may be a metal, without these band edges.", "The magnetic cell is twice as large as the crystal's primitive cell. That folds the bands, so the next band can be the same one, brought from another wavevector.", "The remaining notes are on the crystal's structure and ground state.", "Without a U, the gap in r²SCAN of a compound with moments on an open d shell can be several times too narrow."]}, "run_times": {"this_property": ["r²SCAN single point with band energies, 6 runs (32 atoms, 105 k-points, spin-polarised): from 58 s (bands at 47 k-points) to 2.6 min (bands at 320 k-points) on 16 vCPUs (AMD EPYC), summing to 12 min.", "BoltzTraP2, band interpolation and Boltzmann transport (32 atoms, 18 bands, 842 irreducible k-points): 32 s on 4 vCPUs (AMD EPYC).", "Together these used 3.2 vCPU-hours."]}}